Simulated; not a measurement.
{"formula": "CsOsTaO6", "space_group": "Imma", "property": "orbital make-up of the electronic states", "method": {"name": "r²SCAN, with Löwdin's projections of the states", "program": "our DFT code", "known_error": "In our tests on 61 crystals, our DFT code and VASP agreed within 0.05 eV on a centre and 1 point on a share nine times in ten, but another choice of orbitals often changes a share by 10 to 60% of itself, and typically moves a centre by 0.1 eV, or by 0.3 for an early metal's d and 0.7 for a metal's p."}, "notes": ["Our DFT code projects the states on free atoms' orbitals, made orthogonal by Löwdin's method, and our own script averages over energy, so counts and shares are approximate.", "A shell's centre is the mean energy of the middle 80% of its filled states, over all its element's atoms, and its marks are the means around their 10% and 90% points. Its count includes its share of the bonds, so a formally empty shell has one too.", "What a shell has below the lowest energy that is counted, as in the 2s bands of N, O and F, is left out, so its count can be short.", "Energies are from the Fermi level, and states are counted down to −12 eV, or −17 for Cs 5p. A shell may have gaps between its marks, so its centre is a mean and needn't be a level. Weight in a distant band can pull a mark far out, and the centre too.", "Densities of states are of both spins, and are converged to about 5%, except beside narrow peaks and in dips. Those at the Fermi level are averaged over about 0.1 eV, so beside a steep edge they take in its tail.", "The empty d shell of Cs isn't projected on, though those of Ca, Sr and Ba are. So the other atoms' figures take in part of that weight, and can read up to about a fifth higher than they would beside one of those three.", "The rest of the states lies in shells that aren't named, such as most elements' outer s, or in no orbital, as between the atoms. Most metals' empty p shells aren't projected on, so their neighbours' counts and shares take in part of that weight.", "These states are calculated without spin–orbit coupling, which would split Cs 5p, Os 5d and Ta 5d.", "The remaining notes are on the crystal's structure and ground state.", "Without a U, r²SCAN can turn an insulating oxide or halide with moments into a metal.", "The magnetic orders were compared without spin–orbit coupling, which is strong on Os, and can change which is lowest.", "r²SCAN can give a metal moments that are too large, or that the real one lacks, and can choose the wrong order."], "caution": "The crystal's structure or ground state is in some doubt; see the notes after the results.", "structure": {"cell": {"a": 7.23, "b": 7.381, "c": 10.348}, "sites": [["Cs", "4e", 0, 0.25, 0.6247], ["Os", "4c", 0.25, 0.25, 0.25], ["Ta", "4a", 0, 0, 0], ["O", "4e", 0, 0.25, 0.3118], ["O", "4e", 0, 0.25, 0.9357], ["O", "16j", 0.1923, 0.0686, 0.1268]], "relaxed_in": "r²SCAN", "starting_structure": "a calculated one from the Alexandria database"}, "values": {"filled_shells": {"Cs 5p": {"electrons_per_atom": 6.0, "centre_eV": -7.73, "lower_mark_eV": -8.0, "upper_mark_eV": -6.8}, "Os 5d": {"electrons_per_atom": 5.0, "centre_eV": -5.5, "lower_mark_eV": -8.0, "upper_mark_eV": -0.5}, "Ta 5d": {"electrons_per_atom": 2.3, "centre_eV": -5.02, "lower_mark_eV": -7.5, "upper_mark_eV": -3.0}, "O 2p": {"electrons_per_atom": 4.9, "centre_eV": -3.97, "lower_mark_eV": -7.1, "upper_mark_eV": -2.0}}, "states_at_the_fermi_level_per_eV_per_atom": 0.49, "mean_states_per_eV_per_atom_in_ranges_from_the_fermi_level": {"−1.5 to 0 eV": 0.15, "−0.3 to 0 eV": 0.27, "0 to 0.3 eV": 0.28, "0 to 1.5 eV": 0.28}, "shares_at_the_fermi_level_percent": {"O 2p": 50, "Os 5d": 43, "Ta 5d": 3, "the rest": 3}, "states_at_the_fermi_level_per_eV_per_atom_of_its_element": {"Os 5d": 1.92, "Ta 5d": 0.13, "O 2p": 0.37}}, "ground_state": {"method": "r²SCAN", "program": "our DFT code", "energy_above_hull_meV_per_atom": 7, "magnetic_order": "ferromagnetic", "kind_of_order_is_decided_in_this_method": false}, "notes_on_the_results": {"notes": ["Within 1.5 eV of the Fermi level the density of states, per eV and atom and averaged over about 0.1 eV, is highest (0.50) at +0.95 eV. It stays above half of that from +0.48 to +1.18 eV. Unaveraged, it is under 0.002, as in a gap or a very light band, from about −1.67 to −0.87 eV.", "The remaining notes are on the crystal's structure and ground state.", "The magnetic order is undecided, since the lowest states are too close to rank with confidence."]}, "run_times": {"this_property": ["Our DFT code, r²SCAN single point with density of states (18 atoms, 7×7×7 k-mesh, 13×13×13 k-mesh for the density of states, spin-polarised): 73 s on 16 vCPUs (AMD EPYC)."]}}